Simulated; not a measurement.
{"material": "amorphous Si₅₈Zn₂₇La₁₅ oxide", "nominal_atomic_percent": {"La": 5.65, "O": 62.34, "Si": 21.85, "Zn": 10.17}, "how_its_cells_were_made": "The learned potential PET-MAD-S 1.6 cooled 6 melts of about 100 atoms (starting temperature 3700 to 4000 K) at 80 to 88 K/ps, with its pressure corrected to DFT's, to 45% of their starting temperature, and then to 300 K in a few ps. VASP, in r²SCAN+rVV10 without spin, then relaxed each glass's atoms and volume at 0 K. Springs kept the hot anions from pairing. So fast a quench leaves more disorder than a real glass has, and the composition may really crystallise or unmix.", "cell": "Number 5 of 6. One cell's values scatter about the glass's.", "atoms_in_the_cell": {"La": 4, "O": 60, "Si": 22, "Zn": 10}, "structure": {"method": "A learned potential's quench, last relaxed in r²SCAN+rVV10 by our DFT code.", "cubic_cell_side_angstrom": 10.805, "positions_angstrom": {"La": [[5.02, 1.59, 8.46], [1.04, 6.37, 3.19], [7.84, 1.56, 2.72], [1.31, 1.46, 9.68]], "O": [[5.8, 2.25, 2.09], [0.68, 9.78, 3.63], [9.94, 2.8, 10.08], [6.58, 8.5, 6.14], [4.52, 0.06, 6.58], [1.33, 7.79, 7.77], [4.2, 8.77, 4.21], [2.53, 6.62, 4.91], [5.35, 6.47, 4.88], [7.85, 4.58, 0.69], [3.31, 4.29, 1.2], [0.03, 8.22, 5.56], [7.66, 2.11, 8.71], [9.68, 0.46, 9.19], [7.67, 3.74, 4.4], [9.95, 1.82, 4.09], [2.63, 1.76, 5.79], [2.23, 7.32, 10.38], [8.4, 1.78, 6.22], [1.64, 4.02, 9.94], [4.46, 10.76, 1.76], [2.5, 0.09, 8.04], [6.2, 3.09, 6.89], [3.18, 2.9, 8.28], [3.22, 6.5, 2.46], [7.29, 6.59, 8.34], [7.36, 9.92, 1.92], [9.36, 5.91, 9.59], [1.36, 2.44, 1.15], [7.4, 7.24, 1.22], [8.54, 4.26, 7.48], [5.37, 10.51, 10.06], [8.39, 5.74, 2.94], [0.58, 4.95, 1.3], [9.74, 8.94, 7.88], [4.08, 3.83, 4.86], [5.91, 0.6, 3.96], [0.95, 8.54, 1.5], [4.4, 8.07, 9.07], [8.47, 9.1, 10.15], [5.73, 5.33, 2.23], [1.55, 4.74, 7.29], [10.17, 5.03, 4.64], [2.77, 9.86, 10.79], [10.29, 10.74, 5.83], [7.18, 8.07, 3.7], [0.42, 9.38, 9.95], [3.44, 1.67, 3.37], [10.43, 0.24, 1.62], [4.65, 6.32, 0.21], [3.45, 5.59, 8.79], [7.95, 1.26, 0.3], [0.07, 2.36, 6.68], [3.94, 7.65, 6.65], [9.48, 8.52, 2.47], [1.57, 3.4, 4.05], [7.85, 6.17, 5.43], [9.85, 6.44, 7.14], [2.06, 9.96, 5.74], [3.57, 1.44, 10.43]], "Si": [[3.97, 7.42, 4.98], [10.69, 9.61, 2.23], [4.08, 0.03, 0.21], [7.75, 2.87, 7.24], [7.85, 8.47, 2.32], [7.27, 5.6, 1.76], [8.58, 5.09, 4.42], [6.76, 7.31, 5.05], [9.94, 1.53, 5.71], [8.71, 5.77, 8.09], [9.74, 9.64, 9.32], [10.65, 7.82, 7.14], [4.22, 5.61, 1.63], [2.47, 4.29, 8.54], [1.78, 3.96, 0.79], [2.92, 0.34, 6.46], [2.99, 2.74, 4.52], [8.79, 1.73, 9.84], [0.55, 9.72, 5.21], [3.7, 6.84, 9.83], [4.88, 1.15, 2.8], [1.62, 8.73, 0.04]], "Zn": [[7.97, 7.21, 10.13], [2.98, 8.94, 7.9], [7.06, 10.33, 0.09], [0.59, 1.96, 2.82], [5.44, 9.93, 5.08], [9.73, 4.55, 0.13], [0.55, 3.95, 5.77], [5.73, 7.64, 7.68], [5.88, 3.84, 5.05], [2.35, 6.41, 6.82]]}}, "density": {"method": "The volume that VASP's r²SCAN+rVV10 gave after the learned potential's quench.", "known_error": "It was 4% from the measured density (root mean square) in 45 oxide glasses and dense films.", "g_per_cm3": 3.67}, "thermal_conductivity": {"method": "Calculated by the harmonic theory of Allen and Feldman, in r²SCAN+rVV10 without spin, by our plane-wave PAW DFT code. That relaxed the cell's atoms again at its volume, to 0.003 eV/Å, and found its force constants by perturbation theory, at 500 eV and Γ. They were interpolated to 4×4×4 wavevectors, with the long-ranged forces of the Born charges. A mode's diffusivity sums its couplings to the others by the heat flux, and we gave that sum's delta function a Gaussian's standard deviation of 1.4 meV, which is four spacings of the lower half of the modes. The modes have Bose–Einstein statistics, and the structure is frozen at every temperature. Anharmonicity, the long free paths of sound waves, any electrons' heat and a film's interfaces are left out.", "known_error": "It usually reads low, and it failed its check on films. For about 55 bulk oxide glasses at room temperature, it gave a median 0.8 of the measured value, and 0.65 to 1.1 for eight in ten. About a quarter of those were measured as diffusivities, which we multiplied by our own heat capacities. For 19 oxide and nitride films the median was 0.8 too, but that range was 0.5 to 1.6, and it predicted the changes between one laboratory's films no better than assuming none. In–Zn and In–Ga–Zn oxides read 0.45 to 0.75, and no oxide of Hf or Zr could be checked. Other temperatures are nearly unchecked, and the cold values can be much lower still, as Si₃N₄'s was at 100 K.", "cautions": ["Some of these results are doubtful; see the notes after them."], "at_300_k_w_per_m_k": 0.704, "along_x_y_and_z_at_300_k_w_per_m_k": [0.722, 0.648, 0.741], "by_temperature_w_per_m_k": {"100 K": 0.397, "150 K": 0.517, "200 K": 0.6, "250 K": 0.659, "300 K": 0.704, "400 K": 0.766, "500 K": 0.806, "600 K": 0.831}, "notes_on_the_results": {"cautions": ["In this cell, some interpolated modes away from Γ are imaginary, and are left out."]}}, "dielectric_response": {"method": "Perturbation theory in r²SCAN+rVV10 by our DFT code, on a shifted 2×2×2 mesh, with the ions' part from the harmonic modes at Γ. One soft mode can dominate that part in a cell.", "known_error": "These weren't themselves checked against measurements. In 356 oxide cells both constants were a median 2% above those of a method in VASP, whose static constant erred by about 25% against measured oxides. That one was 1.6 to 1.8 times too high for five of nine films with much La or Zr, and only 0.4 to 0.6 of the four highest measured constants, those of Nb₂O₅, SrTa₂O₆, LaLuO₃ and a bismuth borate.", "electronic_dielectric_constant": 2.82, "static_dielectric_constant": 11.7, "mean_born_charges_e": {"La": 3.95, "O": -1.79, "Si": 3.22, "Zn": 2.07}}, "run_times": ["r²SCAN+rVV10 relaxation, perturbation theory with a field and Allen–Feldman sums in our DFT code (96 atoms): 419 s on 16 vCPUs (AMD EPYC)."]}